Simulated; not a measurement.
{"formula": "K2Ti6O13", "space_group": "C2/m", "property": "infrared spectrum", "method": {"name": "r²SCAN, from the harmonic vibrations at Γ and the Born charges", "program": "dft", "known_error": "In our tests of r²SCAN on 200 measured infrared and Raman lines of 41 crystals, half of the frequencies were within 1.6% and nine in ten within 7%, soft ones worst, but no intensity was compared with a measurement."}, "notes": ["By symmetry, the optical modes are 20Ag + 10Bg, seen in Raman spectra alone; and 10Au + 20Bu, seen in infrared spectra alone.", "Only a few kinds of bond are examined in naming a mode's motion, so it may also stretch others.", "The lines are at their harmonic, transverse frequencies. Stability away from Γ wasn't calculated. Intensities are areas, averaged over directions and for a mole of the formula as it's written. A relative one has the largest as 100, and is null where symmetry forbids the line. Brackets give the direction of the field that is absorbed. Only the main shares of the kinetic energy are given.", "The remaining notes are on the crystal's structure and ground state.", "In a wide-gap oxide of Ti, V, Nb, Ta, Mo or W, the gap in r²SCAN is typically 0 to 15% below the measured edge of absorption, by our tests."], "caution": "Some of these results are doubtful; see the notes after them.", "values": {"infrared_active_lines": 30, "strongest_line_cm-1": 423, "its_intensity_km_per_mol": 7227, "total_intensity_km_per_mol": 37525, "highest_polar_longitudinal_frequency_cm-1": 955, "lines": [{"frequency_cm-1": 93, "symmetry": "Ag", "relative_intensity": null, "raman_active": true, "kinetic_energy": "K 78%"}, {"frequency_cm-1": 93, "symmetry": "Bu (⊥ b)", "relative_intensity": 3, "raman_active": false, "kinetic_energy": "K 84%"}, {"frequency_cm-1": 114, "symmetry": "Bg", "relative_intensity": null, "raman_active": true, "kinetic_energy": "K 50%, Ti 41%"}, {"frequency_cm-1": 115, "symmetry": "Au (∥ b)", "relative_intensity": 8, "raman_active": false, "kinetic_energy": "Ti 77%, O 21%"}, {"frequency_cm-1": 117, "symmetry": "Ag", "relative_intensity": null, "raman_active": true, "kinetic_energy": "Ti 45%, K 40%"}, {"frequency_cm-1": 136, "symmetry": "Bg", "relative_intensity": null, "raman_active": true, "kinetic_energy": "Ti 57%, K 42%"}, {"frequency_cm-1": 139, "symmetry": "Au (∥ b)", "relative_intensity": 1, "raman_active": false, "kinetic_energy": "K 80%"}, {"frequency_cm-1": 140, "symmetry": "Bu (⊥ b)", "relative_intensity": 1, "raman_active": false, "kinetic_energy": "Ti 61%, O 37%"}, {"frequency_cm-1": 143, "symmetry": "Ag", "relative_intensity": null, "raman_active": true, "kinetic_energy": "K 68%, Ti 24%"}, {"frequency_cm-1": 159, "symmetry": "Bu (⊥ b)", "relative_intensity": 6, "raman_active": false, "kinetic_energy": "K 82%"}, {"frequency_cm-1": 179, "symmetry": "Bg", "relative_intensity": null, "raman_active": true, "kinetic_energy": "Ti 88%"}, {"frequency_cm-1": 183, "symmetry": "Au (∥ b)", "relative_intensity": 9, "raman_active": false, "kinetic_energy": "Ti 76%, O 23%"}, {"frequency_cm-1": 189, "symmetry": "Ag", "relative_intensity": null, "raman_active": true, "kinetic_energy": "O 48%, Ti 45%"}, {"frequency_cm-1": 197, "symmetry": "Bg", "relative_intensity": null, "raman_active": true, "kinetic_energy": "Ti 72%, O 26%"}, {"frequency_cm-1": 216, "symmetry": "Bu (⊥ b)", "relative_intensity": 9, "raman_active": false, "kinetic_energy": "O 67%, Ti 31%"}, {"frequency_cm-1": 226, "symmetry": "Ag", "relative_intensity": null, "raman_active": true, "kinetic_energy": "O 50%, Ti 50%"}, {"frequency_cm-1": 228, "symmetry": "Bu (⊥ b)", "relative_intensity": 93, "raman_active": false, "kinetic_energy": "O 54%, Ti 45%"}, {"frequency_cm-1": 230, "symmetry": "Bg", "relative_intensity": null, "raman_active": true, "kinetic_energy": "O 96%"}, {"frequency_cm-1": 235, "symmetry": "Au (∥ b)", "relative_intensity": 3, "raman_active": false, "kinetic_energy": "O 82%, Ti 17%"}, {"frequency_cm-1": 243, "symmetry": "Au (∥ b)", "relative_intensity": 16, "raman_active": false, "kinetic_energy": "O 87%"}, {"frequency_cm-1": 246, "symmetry": "Ag", "relative_intensity": null, "raman_active": true, "kinetic_energy": "Ti 55%, O 43%"}, {"frequency_cm-1": 259, "symmetry": "Bu (⊥ b)", "relative_intensity": 3, "raman_active": false, "kinetic_energy": "O 50%, Ti 50%"}, {"frequency_cm-1": 273, "symmetry": "Au (∥ b)", "relative_intensity": 40, "raman_active": false, "kinetic_energy": "O 70%, Ti 29%"}, {"frequency_cm-1": 274, "symmetry": "Bg", "relative_intensity": null, "raman_active": true, "kinetic_energy": "O 75%, Ti 25%"}, {"frequency_cm-1": 277, "symmetry": "Ag", "relative_intensity": null, "raman_active": true, "kinetic_energy": "O 51%, Ti 49%"}, {"frequency_cm-1": 282, "symmetry": "Bu (⊥ b)", "relative_intensity": 27, "raman_active": false, "kinetic_energy": "O 54%, Ti 46%"}, {"frequency_cm-1": 295, "symmetry": "Ag", "relative_intensity": null, "raman_active": true, "kinetic_energy": "O 92%"}, {"frequency_cm-1": 295, "symmetry": "Bu (⊥ b)", "relative_intensity": 2, "raman_active": false, "kinetic_energy": "O 67%, Ti 32%"}, {"frequency_cm-1": 297, "symmetry": "Au (∥ b)", "relative_intensity": 0, "raman_active": false, "kinetic_energy": "O 90%"}, {"frequency_cm-1": 301, "symmetry": "Bg", "relative_intensity": null, "raman_active": true, "kinetic_energy": "O 95%"}, {"frequency_cm-1": 308, "symmetry": "Bu (⊥ b)", "relative_intensity": 4, "raman_active": false, "kinetic_energy": "O 76%, Ti 24%"}, {"frequency_cm-1": 330, "symmetry": "Bu (⊥ b)", "relative_intensity": 5, "raman_active": false, "kinetic_energy": "O 69%, Ti 31%"}, {"frequency_cm-1": 334, "symmetry": "Ag", "relative_intensity": null, "raman_active": true, "kinetic_energy": "O 73%, Ti 26%"}, {"frequency_cm-1": 335, "symmetry": "Ag", "relative_intensity": null, "raman_active": true, "kinetic_energy": "O 57%, Ti 43%"}, {"frequency_cm-1": 365, "symmetry": "Ag", "relative_intensity": null, "raman_active": true, "kinetic_energy": "O 64%, Ti 36%", "motion": "stretches Ti–O"}, {"frequency_cm-1": 381, "symmetry": "Bu (⊥ b)", "relative_intensity": 10, "raman_active": false, "kinetic_energy": "O 84%, Ti 16%"}, {"frequency_cm-1": 385, "symmetry": "Ag", "relative_intensity": null, "raman_active": true, "kinetic_energy": "O 62%, Ti 38%"}, {"frequency_cm-1": 396, "symmetry": "Ag", "relative_intensity": null, "raman_active": true, "kinetic_energy": "O 86%"}, {"frequency_cm-1": 415, "symmetry": "Bu (⊥ b)", "relative_intensity": 38, "raman_active": false, "kinetic_energy": "O 88%", "motion": "stretches Ti–O"}, {"frequency_cm-1": 423, "symmetry": "Au (∥ b)", "relative_intensity": 100, "raman_active": false, "kinetic_energy": "O 90%", "motion": "stretches Ti–O"}, {"frequency_cm-1": 437, "symmetry": "Bg", "relative_intensity": null, "raman_active": true, "kinetic_energy": "O 91%", "motion": "stretches Ti–O"}, {"frequency_cm-1": 450, "symmetry": "Bu (⊥ b)", "relative_intensity": 0, "raman_active": false, "kinetic_energy": "O 93%"}, {"frequency_cm-1": 456, "symmetry": "Ag", "relative_intensity": null, "raman_active": true, "kinetic_energy": "O 84%, Ti 15%"}, {"frequency_cm-1": 472, "symmetry": "Au (∥ b)", "relative_intensity": 2, "raman_active": false, "kinetic_energy": "O 96%", "motion": "stretches Ti–O"}, {"frequency_cm-1": 482, "symmetry": "Bu (⊥ b)", "relative_intensity": 12, "raman_active": false, "kinetic_energy": "O 75%, Ti 24%"}, {"frequency_cm-1": 498, "symmetry": "Bu (⊥ b)", "relative_intensity": 27, "raman_active": false, "kinetic_energy": "O 87%"}, {"frequency_cm-1": 507, "symmetry": "Ag", "relative_intensity": null, "raman_active": true, "kinetic_energy": "O 63%, Ti 37%"}, {"frequency_cm-1": 513, "symmetry": "Ag", "relative_intensity": null, "raman_active": true, "kinetic_energy": "O 92%"}, {"frequency_cm-1": 563, "symmetry": "Bg", "relative_intensity": null, "raman_active": true, "kinetic_energy": "O 98%", "motion": "stretches Ti–O"}, {"frequency_cm-1": 570, "symmetry": "Bu (⊥ b)", "relative_intensity": 16, "raman_active": false, "kinetic_energy": "O 65%, Ti 35%", "motion": "stretches Ti–O"}, {"frequency_cm-1": 606, "symmetry": "Au (∥ b)", "relative_intensity": 0, "raman_active": false, "kinetic_energy": "O 98%", "motion": "stretches Ti–O"}, {"frequency_cm-1": 617, "symmetry": "Ag", "relative_intensity": null, "raman_active": true, "kinetic_energy": "O 71%, Ti 29%", "motion": "stretches Ti–O"}, {"frequency_cm-1": 633, "symmetry": "Bg", "relative_intensity": null, "raman_active": true, "kinetic_energy": "O 99%", "motion": "stretches Ti–O"}, {"frequency_cm-1": 645, "symmetry": "Bu (⊥ b)", "relative_intensity": 39, "raman_active": false, "kinetic_energy": "O 95%", "motion": "stretches Ti–O"}, {"frequency_cm-1": 668, "symmetry": "Ag", "relative_intensity": null, "raman_active": true, "kinetic_energy": "O 63%, Ti 37%", "motion": "stretches Ti–O"}, {"frequency_cm-1": 698, "symmetry": "Bu (⊥ b)", "relative_intensity": 34, "raman_active": false, "kinetic_energy": "O 70%, Ti 30%", "motion": "stretches Ti–O"}, {"frequency_cm-1": 746, "symmetry": "Bu (⊥ b)", "relative_intensity": 4, "raman_active": false, "kinetic_energy": "O 90%", "motion": "stretches Ti–O"}, {"frequency_cm-1": 751, "symmetry": "Ag", "relative_intensity": null, "raman_active": true, "kinetic_energy": "O 92%", "motion": "stretches Ti–O"}, {"frequency_cm-1": 847, "symmetry": "Ag", "relative_intensity": null, "raman_active": true, "kinetic_energy": "O 80%, Ti 20%", "motion": "stretches Ti–O"}, {"frequency_cm-1": 918, "symmetry": "Bu (⊥ b)", "relative_intensity": 6, "raman_active": false, "kinetic_energy": "O 84%, Ti 16%", "motion": "stretches Ti–O"}]}, "structure": {"cell": {"a": 15.625, "b": 3.787, "c": 9.138, "beta": 99.81}, "sites": [["K", "4i", 0.4545, 0, 0.2448], ["Ti", "4i", 0.1146, 0, 0.0965], ["Ti", "4i", 0.1709, 0, 0.4376], ["Ti", "4i", 0.2319, 0, 0.7761], ["O", "2a", 0, 0, 0], ["O", "4i", 0.0779, 0, 0.2908], ["O", "4i", 0.1346, 0, 0.6159], ["O", "4i", 0.1669, 0, 0.9157], ["O", "4i", 0.2392, 0, 0.2406], ["O", "4i", 0.2965, 0, 0.5716], ["O", "4i", 0.3581, 0, 0.887]], "relaxed_in": "r²SCAN", "starting_structure": "a measured one from the Crystallography Open Database"}, "ground_state": {"method": "r²SCAN", "program": "dft", "energy_above_hull_meV_per_atom": 0, "magnetic_order": "none"}, "notes_on_the_results": {"notes": ["The second strongest line, at 228 cm⁻¹, is 93% as strong as the strongest, so a small error could make them change places.", "The Born charges, as means over directions and each element's atoms, are 1.27 for K, 5.50 for Ti and −2.73 for O. A line's dipole needn't follow from the mean Born charges, since their principal values run from 1.03 to 1.57 for K, from 2.63 to 6.89 for Ti and from −7.40 to −1.07 for O."]}, "run_times": {"this_property": ["r²SCAN DFPT Γ-point phonons, permittivity and Born charges with their ground state (21 atoms, 36 k-points, further k-points of its own for the field's response): 6 s on one H100 GPU."]}}